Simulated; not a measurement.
{"formula": "CaAl2As2", "space_group": "R-3m", "property": "lattice thermal conductivity", "of": {"temperature_K": 600}, "method": {"name": "the phonons' Boltzmann equation with three-phonon, four-phonon and isotope scattering, and wave-like tunnelling between branches, on forces from r²SCAN", "program": "The DFT code, phono3py 4.13 and FourPhonon 1.3, with our own scripts for the force constants", "known_error": "In our test of r²SCAN near 300 K on 44 crystals that are bonded in three dimensions, it lay typically 13% above single crystals' measured values and 50% above polycrystals', and one in ten was off by a factor of 2."}, "notes": ["The crystal is taken as perfectly ordered, and any mixing of its elements on one kind of site, as in a solid solution, would usually lower the conductivity, and greatly if their masses differ widely.", "The conductivity is a mean over directions, for the perfect lattice as it is at 0 K, whether or not that survives to this temperature.", "The force constants were fitted to the forces in 114 randomly displaced supercells, with Born charges found by perturbation theory with r²SCAN.", "The strongest bonds set the cubic forces' share, which says little of a loosely held atom.", "The carriers' medians are weighted by the heat that each mode carries, and that of the free path needn't be the product of the other two. These medians follow whichever modes still carry the heat, so more scattering can raise them.", "Branches are counted from the lowest at each wavevector.", "The phonons' mesh has 2,601 wavevectors, and a listed mode's share of the heat is that of all its equivalent wavevectors together. The modes nearest Γ also stand for the longer waves that the mesh misses, so their shares, and those of the lowest frequencies, depend on the mesh.", "Tunnelling between branches is in the conductivity, and is left out of the shares of the heat and of the medians.", "Wavevectors q are in the reciprocal axes of the conventional cell."], "caution": "The crystal's structure or ground state is in some doubt; see the notes after the results.", "values": {"conductivity_W_per_m_K": 6.4, "conductivity_by_axis_W_per_m_K": {"a": 6.7, "b": 6.7, "c": 5.8}, "isotopically_pure_conductivity_W_per_m_K": 6.4, "conductivity_in_100_nm_grains_W_per_m_K": 4.8, "conductivity_by_axis_within_one_100_nm_grain_W_per_m_K": {"a": 5.2, "b": 5.2, "c": 4.0}, "frequency_below_which_heat_is_carried_in_100_nm_grains_cm-1": {"50%": 95, "90%": 151}, "percent_of_heat_by_the_lowest_three_branches_in_100_nm_grains": 65, "lattice_thermal_diffusivity_mm2_per_s": 3.7, "isochoric_heat_capacity_MJ_per_m3_K": 1.74, "heat_carriers": {"median_free_path_nm": 20, "median_speed_km_per_s": 2.9, "median_lifetime_ps": 6.3, "percent_of_heat_capacity_that_carries_half_the_heat": 3.6}, "frequency_below_which_heat_is_carried_cm-1": {"50%": 87, "90%": 143}, "percent_of_heat_by_frequency_cm-1": {"0 to 20": 2, "20 to 40": 15, "40 to 60": 13, "60 to 80": 16, "80 to 100": 18, "100 to 120": 14, "120 to 140": 11, "140 to 160": 5, "160 to 180": 2, "over 180": 4}, "percent_of_heat_by_branch": {"1": 25, "2": 25, "3": 21, "4": 9, "5": 9, "6": 5, "7 to 15": 5}, "modes_that_carry_the_most_heat": [{"branch": 2, "at": "q = (1/17, 0, 1/3)", "equivalent_wavevectors": 6, "frequency_cm-1": 24, "speed_km_per_s": 3.5, "lifetime_ps": 120, "percent_of_heat": 3.0}, {"branch": 1, "at": "q = (1/17, 0, 1/3)", "equivalent_wavevectors": 6, "frequency_cm-1": 21, "speed_km_per_s": 3.0, "lifetime_ps": 110, "percent_of_heat": 2.0}, {"branch": 3, "at": "q = (0, 0, 1/3)", "equivalent_wavevectors": 2, "frequency_cm-1": 26, "speed_km_per_s": 5.8, "lifetime_ps": 73, "percent_of_heat": 1.6}, {"branch": 3, "at": "q = (0, 1/17, 1/3)", "equivalent_wavevectors": 6, "frequency_cm-1": 39, "speed_km_per_s": 5.4, "lifetime_ps": 23, "percent_of_heat": 1.4}, {"branch": 3, "at": "q = (1/17, 0, 0)", "equivalent_wavevectors": 6, "frequency_cm-1": 35, "speed_km_per_s": 6.3, "lifetime_ps": 12, "percent_of_heat": 1.2}, {"branch": 2, "at": "q = (1/17, 0, 0)", "equivalent_wavevectors": 6, "frequency_cm-1": 21, "speed_km_per_s": 3.9, "lifetime_ps": 28, "percent_of_heat": 1.1}, {"branch": 1, "at": "q = (0, 1/17, 2/3)", "equivalent_wavevectors": 6, "frequency_cm-1": 34, "speed_km_per_s": 3.4, "lifetime_ps": 59, "percent_of_heat": 1.1}, {"branch": 1, "at": "q = (1/17, 0, 0)", "equivalent_wavevectors": 6, "frequency_cm-1": 18, "speed_km_per_s": 3.4, "lifetime_ps": 32, "percent_of_heat": 0.9}], "heat_capacity_weighted_anharmonic_linewidth_percent_of_frequency": 1.9, "cubic_forces_at_classical_thermal_displacements_percent_of_harmonic": 26, "four_phonon_percent_of_heat_carrying_phonons_scattering": 14, "tunnelling_percent_of_conductivity": 3}, "structure": {"cell": {"a": 3.976, "c": 25.49}, "sites": [["Ca", "3a", 0, 0, 0], ["Al", "6c", 0, 0, 0.4497], ["As", "6c", 0, 0, 0.2577]], "relaxed_in": "r²SCAN", "starting_structure": "a calculated one, made by putting other elements into a structure from the Materials Project or the Crystallography Open Database and relaxing it with the learned potential PET-OMat"}, "ground_state": {"method": "r²SCAN", "program": "dft", "energy_above_hull_meV_per_atom": 34, "magnetic_order": "none"}, "notes_on_the_results": {"notes": ["The conductivity would be 18% higher without four-phonon scattering, and unchanged in the relaxation-time approximation.", "Our own correction for the longest sound waves, which phono3py's mesh samples poorly, gives 5% of the conductivity.", "The grains' walls are taken to scatter every phonon. The conductivity in grains includes 0.16 W/(m K) of tunnelling, which was calculated again with the walls' scattering added to the modes' widths. The values by axis within one grain include tunnelling.", "By the fitted force constants, the lowest optical mode at Γ is 92 cm⁻¹, moving the atoms mostly perpendicular to c, with 72% of its kinetic energy on As and 28% on Al; and the lowest mode of the waves that double the cell, at q = (0, 0, 3/2), is 55 cm⁻¹, moving the atoms mostly perpendicular to c, with 60% of its kinetic energy on As, 22% on Ca and 18% on Al. A mode can be low because its atoms are heavy, so these shares needn't show which atom is held most loosely.", "A separate calculation of its harmonic spectrum, by frozen waves, found no imaginary mode at its own wavevectors.", "The remaining notes are on the crystal's structure and ground state.", "In r²SCAN, a gap as narrow as this crystal's is often half the real one, or less."]}, "run_times": {"this_property": ["Drawing of randomly displaced supercells: 1 s on 4 vCPUs (AMD EPYC).", "r²SCAN single point, 110 runs: from 8 s (20 atoms, 36 k-points) to 30 s (30 atoms, 72 k-points) on 16 vCPUs (AMD EPYC), summing to 27 min.", "r²SCAN single point, 8 runs (20 atoms, 3×3×3 k-mesh): 21 to 22 s each on 4 vCPUs (AMD EPYC), summing to 2.9 min.", "r²SCAN DFPT permittivity and Born charges with their ground state (5 atoms, 242 k-points, 675-point k-mesh for the density and further k-points of its own for the field's response): 20 s on 16 vCPUs (AMD EPYC).", "phono3py and FourPhonon, phonon Boltzmann transport with three-phonon scattering and randomly sampled four-phonon processes, after a fit of force constants to given forces (5 atoms, 2,601 three-phonon q-points): 2.4 min on 16 vCPUs (AMD EPYC).", "Together these used 8.0 vCPU-hours."]}}